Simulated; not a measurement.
{"formula": "PdGa3", "space_group": "Cmcm", "property": "relaxed structure and formation energy", "method": {"name": "r²SCAN", "program": "dft", "known_error": "On alloys and other crystals with few anions or none in our tests, it missed measured formation enthalpies by 0.05 eV per atom and volumes by 1.5% on average. Its competing phases and elements may have used any of our builds. Put on one zero, their energies agreed within 0.13 meV per atom in nine of ten, but about one magnetic run in fifty ended in another state."}, "notes": ["A learned potential took the relaxation's first steps, and DFT finished it. No distortion of lower symmetry was looked for, except any that an order of spins or orbitals brings, so the crystal may be unstable against one.", "The hull is built from a list of measured and predicted phases of these elements, in the same method. Most of those were relaxed by a learned potential and then loosely by DFT, which in a few left the potential's cell as it was.", "In our tests the cohesive energies of 22 transition metals missed by 0.4 eV per atom on average, and a compound carries its elements' errors in proportion.", "The states at the Fermi level are averaged over about 0.1 eV.", "A label such as Ga1 counts that element's sites, in the structure's order.", "The formation energy is relative to fcc Pd (ferromagnetic in r²SCAN, unlike the real metal; the moments lower that metal by about 10 meV per Pd atom) and α-Ga.", "Our list of phases has no other structure of this formula, so none was compared."], "values": {"formation_energy_eV_per_atom": -0.317, "energy_above_hull_meV_per_atom": 31, "cohesive_energy_eV_per_atom": 3.47, "band_gap_eV": 0.0, "states_at_fermi_level_per_eV_per_atom": 0.24, "unenhanced_sommerfeld_coefficient_mJ_per_K2_per_mol_of_atoms": 0.56, "density_g_per_cm3": 7.88, "volume_Å3_per_atom": 16.63, "magnetic_order": "none", "dimensions_of_bonding": 3, "is_polar": false, "nearest_neighbours_Å": {"Ga–Ga": 2.51, "Pd–Ga": 2.52}, "neighbours": {"Pd": "9 Ga at 2.52 to 2.69 Å", "Ga1": "3 Pd (1 at 2.52 and 2 at 2.64 Å) and 10 Ga (2 at 2.98, 4 at 3.03 and 4 at 3.20 Å)", "Ga2": "8 Ga at 2.51 to 3.20 Å and 3 Pd (2 at 2.62 and 1 at 2.69 Å)"}, "shortest_distances_of_other_pairs_Å": {"Pd–Pd": 3.76}, "lowest_mixture_of_other_formulas": [{"formula": "Pd3Ga7", "space_group": "Im-3m", "share_of_atoms": 0.833, "formation_energy_eV_per_atom": -0.418, "structure_is_from": "the Materials Project"}, {"formula": "Ga", "share_of_atoms": 0.167}], "energy_above_that_mixture_meV_per_atom": 31}, "structure": {"cell": {"a": 3.763, "b": 8.742, "c": 8.091}, "sites": [["Pd", "4c", 0, 0.2062, 0.25], ["Ga", "4c", 0, 0.9184, 0.25], ["Ga", "8f", 0, 0.3604, 0.537]], "relaxed_in": "r²SCAN", "before_relaxation": {"source": "a calculated one from the Alexandria database", "space_group": "Cmcm", "cell": {"a": 3.386, "b": 9.339, "c": 8.589}, "sites": [["Pd", "4c", 0, 0.2241, 0.25], ["Ga", "4c", 0, 0.9439, 0.25], ["Ga", "8f", 0, 0.3656, 0.5342]]}}, "notes_on_the_results": {"notes": ["No moments survive from a start with parallel spins."]}, "run_times": {"relaxation_and_ground_state": ["The learned potential PET-MAD, first guess at the structure, which DFT may not use (8 atoms): 13 s on 4 vCPUs (AMD EPYC).", "r²SCAN single point, 4 runs (8 atoms): from 7 s (240 k-points, light settings) to 16 s (640 k-points) on 4 vCPUs (AMD EPYC), summing to 50 s.", "r²SCAN relaxation, 2 runs (8 atoms): 10 s (288 k-points, 7 steps) and 23 s (640 k-points, 11 steps) on 16 vCPUs (AMD EPYC).", "r²SCAN single point with band energies (8 atoms, 384 k-points, bands at 292 k-points): 9 s on 16 vCPUs (AMD EPYC).", "Together these used 15 vCPU-minutes."]}}